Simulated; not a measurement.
{"formula": "NbIrTe4", "space_group": "Pmn2_1", "property": "Bader charges", "method": {"name": "r²SCAN+rVV10, with Bader's analysis of the density", "program": "our DFT code", "known_error": "In our tests on over 100 crystals, our DFT code's and VASP's mean charges of an element differed by 0.01 e in the median, and by about 0.3 e at most, in perchlorates, where our DFT code's match a calculation with all the electrons."}, "notes": ["Sites are numbered by element in the order of the structure's list, and are given only where an element's atoms differ by 0.05 e or more.", "A Bader charge is not an oxidation state: in a salt it's usually smaller, and in an alloy it also counts how the atoms share the space.", "Our own script averages the atoms' charges, and gives any maximum of the density on a bond between two like atoms of a non-metal or metalloid to those atoms.", "Electrons between the atoms, as in an electride, count as an atom's unless the density has a maximum there.", "The values leave out spin–orbit coupling."], "structure": {"cell": {"a": 3.799, "b": 12.605, "c": 13.333}, "sites": [["Ir", "2a", 0, 0.0348, 0], ["Ir", "2a", 0, 0.2525, 0.4929], ["Nb", "2a", 0, 0.5549, 0.0047], ["Nb", "2a", 0, 0.7697, 0.4915], ["Te", "2a", 0, 0.0642, 0.3972], ["Te", "2a", 0, 0.1758, 0.8494], ["Te", "2a", 0, 0.3502, 0.1072], ["Te", "2a", 0, 0.391, 0.6468], ["Te", "2a", 0, 0.5655, 0.3916], ["Te", "2a", 0, 0.6946, 0.8563], ["Te", "2a", 0, 0.8466, 0.0949], ["Te", "2a", 0, 0.9135, 0.6365]], "relaxed_in": "r²SCAN+rVV10", "starting_structure": "a calculated one from the Materials Project"}, "values": {"mean_charges_e": {"Ir": -0.53, "Nb": 1.32, "Te": -0.2}, "charges_of_unlike_sites_e": {"Te1": 0.26, "Te2": -0.36, "Te3": -0.58, "Te4": -0.34, "Te5": -0.59, "Te6": -0.11, "Te7": 0.27, "Te8": -0.14}, "mean_basin_volumes_Å3": {"Ir": 19.4, "Nb": 14.7, "Te": 31.4}}, "ground_state": {"method": "r²SCAN+rVV10", "program": "our DFT code", "energy_above_hull_meV_per_atom": 0, "magnetic_order": "none"}, "run_times": {"this_property": ["Our DFT code, r²SCAN+rVV10 single point with Bader charges (24 atoms, 144 k-points): 80 s on 16 vCPUs (AMD EPYC)."]}}